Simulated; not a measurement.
{"formula": "PrNi9In2", "space_group": "P4/mbm", "property": "orbital make-up of the electronic states", "method": {"name": "r²SCAN, with Löwdin's projections of the states", "program": "our DFT code", "known_error": "In our tests on 61 crystals, our DFT code and VASP agreed within 0.05 eV on a centre and 1 point on a share nine times in ten, but another choice of orbitals often changes a share by 10 to 60% of itself, and typically moves a centre by 0.1 eV, or by 0.3 for an early metal's d and 0.7 for a metal's p."}, "notes": ["Our DFT code projects the states on free atoms' orbitals, made orthogonal by Löwdin's method, and our own script averages over energy, so counts and shares are approximate.", "A shell's centre is the mean energy of the middle 80% of its filled states, over all its element's atoms, and its marks are the means around their 10% and 90% points. Its count includes its share of the bonds, so a formally empty shell has one too.", "Energies are from the Fermi level, and states are counted down to −12 eV, or −17 for Pr 5d, In 5s and In 5p. A shell may have gaps between its marks, so its centre is a mean and needn't be a level. Weight in a distant band can pull a mark far out, and the centre too.", "Densities of states are of both spins, and are converged to about 5%, except beside narrow peaks and in dips. Those at the Fermi level are averaged over about 0.1 eV, so beside a steep edge they take in its tail.", "The rest of the states lies in shells that aren't named, such as most elements' outer s, or in no orbital, as between the atoms. Most metals' empty p shells aren't projected on, so their neighbours' counts and shares take in part of that weight.", "The d shell of Pr is wide enough to take in part of the neighbours' states, so its weight in the filled states and at the Fermi level can be too high.", "These states are calculated without spin–orbit coupling, which would split In 5p.", "The remaining notes are on the crystal's structure and ground state.", "Pr is calculated as trivalent, with its 4f electrons held in the core, so their moment and levels are left out. Its PAW file is pslibrary's, regenerated with an added f projector that was set by agreement with VASP.", "r²SCAN can give a metal moments that are too large, or that the real one lacks, and can choose the wrong order."], "structure": {"cell": {"a": 8.205, "c": 4.886}, "sites": [["Pr", "2a", 0, 0, 0], ["Ni", "2c", 0, 0.5, 0.5], ["Ni", "8j", 0.0666, 0.2096, 0.5], ["Ni", "8k", 0.1757, 0.6757, 0.2538], ["In", "4g", 0.3761, 0.8761, 0]], "relaxed_in": "r²SCAN", "starting_structure": "a calculated one from the Materials Project"}, "values": {"filled_shells": {"Pr 5d": {"electrons_per_atom": 2.5, "centre_eV": -2.8, "lower_mark_eV": -5.7, "upper_mark_eV": -0.8}, "Ni 3d": {"electrons_per_atom": 8.8, "centre_eV": -2.06, "lower_mark_eV": -3.7, "upper_mark_eV": -0.7}, "In 5s": {"electrons_per_atom": 1.2, "centre_eV": -6.66, "lower_mark_eV": -9.0, "upper_mark_eV": -2.3}, "In 5p": {"electrons_per_atom": 2.4, "centre_eV": -3.84, "lower_mark_eV": -6.9, "upper_mark_eV": -1.1}}, "states_at_the_fermi_level_per_eV_per_atom": 0.77, "mean_states_per_eV_per_atom_in_ranges_from_the_fermi_level": {"−1.5 to 0 eV": 1.68, "−0.3 to 0 eV": 0.78, "0 to 0.3 eV": 0.96, "0 to 1.5 eV": 0.61}, "shares_at_the_fermi_level_percent": {"Ni 3d": 78, "In 5p": 6, "Pr 5d": 4, "In 5s": 1, "the rest": 11}, "states_at_the_fermi_level_per_eV_per_atom_of_its_element": {"Pr 5d": 0.35, "Ni 3d": 0.8, "In 5s": 0.061, "In 5p": 0.26}}, "ground_state": {"method": "r²SCAN", "program": "our DFT code", "energy_above_hull_meV_per_atom": 0, "magnetic_order_without_4f_moments": "antiferromagnetic"}, "notes_on_the_results": {"notes": ["Within 1.5 eV of the Fermi level the density of states, per eV and atom and averaged over about 0.1 eV, is highest (2.47) at −1.15 eV. Within 1.5 eV of the Fermi level it is lowest (0.31) at the upper end of that range."]}, "run_times": {"this_property": ["Our DFT code, r²SCAN single point with density of states (48 atoms, 100 k-points, 448-point k-mesh for the density of states, spin-polarised): 7.8 min on 16 vCPUs (AMD EPYC)."]}}